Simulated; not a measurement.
{"formula": "Ni2Rh3Ir2", "space_group": "P-1", "property": "electric field gradients and quadrupole couplings", "method": {"name": "r²SCAN", "program": "our DFT code", "known_error": "These runs use our DFT code's usual PAW data, as the ground state did."}, "notes": ["The gradients are for atoms at rest. Vzz is the tensor's principal value of largest size. A coupling is the size of eQVzz/h, for the isotope's tabulated quadrupole moment Q (Stone, IAEA, INDC(NDS)-0833, 2021). A site's number counts its element's sites in the structure's order.", "Spin–orbit coupling is left out, which can move the gradients at and beside Ir. In our tests it moved some heavy elements' by next to nothing, and Bi's in Bi₂Se₃ by over half.", "The gradients are those of the magnetic state, whose order, uneven filling of the orbitals or slight distortion can give a site a gradient or an asymmetry that the structure's symmetry forbids. Where it makes a site's atoms differ, the largest is given. An NQR line leaves out the hyperfine field of that order, which would split it."], "caution": "Some of these results are doubtful; see the notes after them.", "structure": {"cell": {"a": 4.559, "b": 4.558, "c": 4.621, "alpha": 99.61, "beta": 99.8, "gamma": 99.51}, "sites": [["Ni", "2i", 0.14, 0.5727, 0.288], ["Rh", "1a", 0, 0, 0], ["Rh", "2i", 0.4247, 0.7069, 0.8535], ["Ir", "2i", 0.2844, 0.1414, 0.5686]], "relaxed_in": "r²SCAN", "starting_structure": "a calculated one from the Alexandria database"}, "values": {"sites": {"Ni": {"Vzz_1e21_V_per_m2": 0.95, "asymmetry": 0.52, "isotope": "61Ni", "quadrupole_coupling_size_MHz": 3.73, "highest_NQR_line_MHz": 1.95}, "Rh1": {"Vzz_1e21_V_per_m2": 3.49, "asymmetry": 0.39}, "Rh2": {"Vzz_1e21_V_per_m2": 1.01, "asymmetry": 0.33}, "Ir": {"Vzz_1e21_V_per_m2": 3.08, "asymmetry": 0.17, "Vzz_axis": "along its bonds to Ir and Ni", "isotope": "191Ir", "quadrupole_coupling_size_MHz": 60.8, "highest_NQR_line_MHz": 30.6}}}, "ground_state": {"method": "r²SCAN", "program": "our DFT code", "energy_above_hull_meV_per_atom": 35, "magnetic_order": "ferromagnetic", "kind_of_order_is_decided_in_this_method": false}, "notes_on_the_results": {"notes": ["By Löwdin's projections in our DFT code, Ir's d orbitals hold 7.86 electrons, and dxy + dx²−y² − (dxz + dyz)/2 − dz² is +0.06, with z along the axis of Vzz. These counts move charge from anions to cations, so they compare only between sites with like neighbours, and to about 0.03 electron. A positive imbalance makes Vzz more positive, but uneven p orbitals, which aren't counted, often outweigh it.", "The gradient at Ir is less sure than the known error says.", "The gradient at Ni is less sure than the known error says. In our repeats of gradients over 0.3 × 10²¹ V/m² that passed our other checks, our DFT code's and VASP's sizes differed by over a quarter at 17 of 48 sites of Ni, against 4% of the sites of most other elements.", "At Ni, Rh1 and Rh2, a coarser mesh of k-points may change the gradient by up to a quarter, or by 0.04 × 10²¹ V/m² where it is small.", "The remaining notes are on the crystal's structure and ground state.", "The magnetic order is undecided, since the lowest states are too close to rank with confidence. DFT often gives a metal weak moments that the real one lacks, so this one's may not be real."]}, "run_times": {"this_property": ["Our DFT code, r²SCAN single point with electric field gradients (7 atoms, 5,040 k-points, spin-polarised): 5.1 min on 16 vCPUs (Intel Xeon).", "Our DFT code, r²SCAN single point with electric field gradients on a coarser k-mesh as a check (7 atoms, 2,380 k-points, spin-polarised): 3.4 min on 16 vCPUs (Intel Xeon).", "Our DFT code, r²SCAN single point (7 atoms, 1,152 k-points, spin-polarised): 2.3 min on 16 vCPUs (AMD EPYC).", "Together these used 2.9 vCPU-hours."]}}